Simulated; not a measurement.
{"formula": "Na3Bi3PaSe8", "space_group": "R-3m", "property": "magnetic ground state among collinear orders", "method": {"name": "r²SCAN+rVV10", "program": "dft", "known_error": "On compounds of Ce, Yb and the actinides in our tests, it told rightly whether a magnet has a net moment or is an antiferromagnet in 29 of 41, and gave moments to 30 of 43 that have no magnetic order. Its competing phases and elements may have used any of our builds. Put on one zero, their energies agreed within 0.13 meV per atom in nine of ten, but about one magnetic run in fifty ended in another state."}, "notes": ["The moments are spins alone, and a site's is that within a sphere whose radius is about 0.4 of its atom's shortest bond.", "The values with spin–orbit coupling rest on a further run, with no atom moved and the spins started along c. All the others leave it out.", "Few compounds of Pa have been made, so a missing competing phase is likelier than usual.", "A partly filled 5f shell has several states in r²SCAN, and a calculation can end in one that is up to 0.1 eV per atom above the lowest, with another gap and another ranking of the magnetic orders.", "The moments on protactinium are the spins alone, without the orbital moment, which opposes the spin and is usually as large or larger. The real moments on protactinium, and their order, may be quite different, or they may vanish.", "r²SCAN puts the filled 5f levels of protactinium too high and the empty ones too low, so the real gap may be much wider than r²SCAN's.", "With spin–orbit coupling a gap in r²SCAN+rVV10 is usually too narrow, so it needn't be nearer the real one than the gap without."], "caution": "Some of these results are doubtful; see the notes after them.", "values": {"magnetic_order": "antiferromagnetic", "kind_of_order_is_decided_in_this_method": false, "net_moment_μB_per_formula_unit": 0.0, "site_moments_μB": {"Pa": [0.97, -0.97]}, "with_spin_orbit": {"sizes_of_spin_moments_μB": {"Pa": 0.76}}, "without_it_on_the_same_k_points": {"sizes_of_spin_moments_μB": {"Pa": 0.96}}, "list_of_orders": [{"order": "the ground state's order (spins opposed in 2/3 of the Pa–Pa pairs at 8.37 Å and 2/3 at 8.46 Å)", "energy_meV_per_magnetic_atom": -1.2}, {"order": "spins opposed in 2/3 of the Pa–Pa pairs at 8.37 Å and 1/3 at 8.46 Å", "energy_meV_per_magnetic_atom": -1.1}, {"order": "spins opposed in none of the Pa–Pa pairs at 8.37 Å and all at 8.46 Å", "energy_meV_per_magnetic_atom": -0.3}, {"order": "parallel spins", "energy_meV_per_magnetic_atom": 0}]}, "structure": {"cell": {"a": 8.374, "c": 20.841}, "sites": [["Na", "9d", 0.5, 0, 0.5], ["Bi", "9e", 0.5, 0, 0], ["Pa", "3a", 0, 0, 0], ["Se", "6c", 0, 0, 0.2523], ["Se", "18h", 0.1633, 0.8367, 0.0784]], "relaxed_in": "r²SCAN+rVV10", "starting_structure": "a calculated one from the Alexandria database"}, "ground_state": {"method": "r²SCAN+rVV10", "program": "dft", "energy_above_hull_meV_per_atom": 20}, "notes_on_the_results": {"notes": ["By their coarse meshes of k-points, the list's energies can be several meV off.", "The magnetic order is undecided, since the lowest states are too close to rank with confidence. One of them has a net moment of 1.0 μB per formula unit, and the values are for another. Spins are opposed in 2/3 of the Pa–Pa pairs at 8.37 Å and in 2/3 at 8.46 Å. The spins form alternating (012) layers, 6.0 Å apart. With its spins parallel, the net moment is 1.00 μB per formula unit, which counts the spin outside the spheres too. The spins lie 8.4 Å or more apart and hardly couple, so they would be paramagnetic at all but the lowest temperatures.", "This is the lowest state found from five collinear starts. The list's distances and energies, per Pa, are from rougher runs with fewer k-points, on the structure relaxed from parallel spins. With the full k-points, and relaxed only where that promised a gain, this state lies 1.0 meV per Pa below parallel spins. Relaxing this order promised next to no gain, so its structure is the one to which the parallel start relaxed. The gap depends on the order: in r²SCAN+rVV10 and on the same k-points, another state, with a net moment of 1.0 μB per formula unit, has a gap that is 0.06 eV narrower. The list leaves out the state without moments, which lies at +420."]}}